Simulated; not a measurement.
{"material": "Ti₅Ge₃ on AlP(001)", "family": "semiconductors under one contact", "design": {"semiconductor": "AlP", "face": "(001)", "contact": "Ti5Ge3"}, "name": "Ti₅Ge₃ on AlP(001)", "semiconductor": "AlP", "semiconductor_face": "(001)", "contact": "Ti5Ge3", "contact_structure": "Mn₅Si₃ type", "contact_space_group": "P6_3/mcm", "spin": "none, so any magnetic order is left out", "terminating_element": null, "segregated_element": null, "method": "Periodic cells of alternating semiconductor and contact, each with two interfaces and its own orientation of the contact, which takes the strain. The learned potential PET-MAD chose each cell's endings and arrangement. Our DFT code then relaxed all but the semiconductor's middle in r²SCAN (PAW, 480 eV). A barrier joins r²SCAN's Fermi level to the bulk's HSE06 band edges through the electrostatic potential in that middle, with spin–orbit coupling in the valence edge. It and the interface energy are means of the cell's two interfaces. The interface energy is against the bulk semiconductor and the strained contact, whose strain energy is the learned potential's, at the chemical potentials given, which are in the middle of any range that is left free, and against the pure element for any added atoms. That with no reservoir has each cell at the potentials that favour it least, of those that the two crystals allow. A relaxation has settled once its forces are under 0.12 eV/Å and the next step promises under 0.03 eV, or once they are under 0.35 eV/Å and two steps have gained under 0.03 eV.", "check_against_measurements": {"summary": "The calculated electron barriers were compared with 84 published values, for cleanly laid metals and a few silicides on 16 semiconductors, and their difference between two semiconductors under one contact was 0.42 eV off (root mean square), or 0.38 eV without two partly finished cases. Diamond, SiC, GaN and ZnO were then set aside, as their barriers had been 0.6 to 1.2 eV off in separate checks of changing the contact, and on the other eleven it was 0.30 eV off, against 0.58 eV for predicting none, with barriers that were 0.16 eV too low on average, and nearly 0.4 eV on ZnS, ZnTe and CdTe. The difference between two contacts on one III–V crystal was worse than predicting none, and so was that between two nitrides or other such compounds on Si or Ge. On Ge, counting a later comparison, six of the seven contacts that were calculated under 0.35 eV measure 0.49 to 0.60. The ordered alloys, InAs, GaSb, AlSb, AlP, BP, BAs, BeTe, CdSe, the polar faces of CdS, compound contacts on any of these but Si and Ge, hole barriers, interface energies and the effect of changing the face are unchecked.", "properties": {"electron barrier": {"bar": "missed, with an error in a change of 0.42 eV, against a bar of 0.40 and 1.50 for predicting no change, once two partly finished cases are counted", "least_change_taken_as_resolved": "0.45 eV"}}, "failed": {"a barrier's change between two contacts on one III–V crystal": "an error in a change of 0.22 eV, against a bar of 0.40 and 0.17 for predicting no change", "a barrier's change between two nitrides or other such compounds on Si or Ge": "an error in a change of 0.36 eV, against a bar of 0.40 and 0.26 for predicting no change"}}, "notes": ["every interface is clean and at 0 K; the search lets the outer 3 to 4 Å of each crystal mix, which for a reactive metal can take up most or all of the contact, as that may be only 11 Å thick", "the search is short and can miss the lowest arrangement, and the barriers have no image lowering or band bending", "the k-mesh is shifted to leave out the zone's centre, so states at a band's very edge aren't sampled; a negative barrier means that the Fermi level lies in the band, and its size is rough", "VASP supplied the band edges' small steps from the k-mesh to the true extrema, and the spin–orbit shift"], "caution": "Some of these results are doubtful; see the notes after them.", "electron_barrier_eV": 0.66, "hole_barrier_eV": 1.59, "hse06_band_gap_eV": 2.26, "interface_energy_J_per_m2": 0.72, "interface_energy_with_no_reservoir_J_per_m2": 1.76, "values_are": "means over the cells", "cells_without_a_result": 0, "barrier_standard_error_eV": 0.17, "barrier_standard_error_is": "from these cells' scatter", "chemical_potentials_against_the_elements_eV": {"Al": -0.75, "P": -0.75, "Ti": -0.61, "Ge": -1.01}, "cells": [{"contact_face": "(10-10)", "contact_strains_percent": [2.5, -0.7], "area_angstrom2": 119.8, "formula": "Al72Ge36P80Ti76", "electron_barrier_eV": 0.49, "hole_barrier_eV": 1.76, "interface_energy_J_per_m2": 0.64, "k_mesh": [4, 2, 1], "largest_force_eV_per_angstrom": 0.092, "relaxation_settled": true, "thickest_mixed_layer_angstrom": 1.8, "contact_atoms": 112, "contact_atoms_over_3.6_angstrom_from_the_semiconductors": 73, "structure_from_the_learned_potential": {"lattice_angstrom": [[7.738, 0.0, 0.0], [0.0, 15.477, 0.0], [-0.138, -2.593, 40.793]], "species": ["Ti", "Ti", "Ti", "Ti", "Ti", "Ti", "Ti", "Ti", "Ti", "Ti", "Ti", "Ti", "Ge", "Ge", "Ge", "Ge", "Ge", "Ge", "Ge", "Ge", "Ge", "Ge", "Ge", "Ge", "Ti", "Ti", "Ti", "Ti", "Ti", "Ti", "Ti", "Ti", "Ti", "Ti", "Ti", "Ti", "Ti", "Ti", "P", "P", "P", "P", "P", "P", "P", "P", "Al", "Al", "Al", "Al", "Al", "Al", "Al", "Al", "P", "P", "P", "P", "P", "P", "P", "P", "Al", "Al", "Al", "Al", "Al", "Al", "Al", "Al", "P", "P", "P", "P", "P", "P", "P", "P", "Al", "Al", "Al", "Al", "Al", "Al", "Al", "Al", "P", "P", "P", "P", "P", "P", "P", "P", "Al", "Al", "Al", "Al", "Al", "Al", "Al", "Al", "P", "P", "P", "P", "P", "P", "P", "P", "Al", "Al", "Al", "Al", "Al", "Al", "Al", "Al", "P", "P", "P", "P", "P", "P", "P", "P", "Al", "Al", "Al", "Al", "Al", "Al", "Al", "Al", "P", "P", "P", "P", "P", "P", "P", "P", "Al", "Al", "Al", "Al", "Al", "Al", "Al", "Al", "P", "P", "P", "P", "P", "P", "P", "P", "Al", "Al", "Al", "Al", "Al", "Al", "Al", "Al", "P", "P", "P", "P", "P", "P", "P", "P", "Al", "Al", "Al", "Al", "Al", "Al", "Al", "Al", "Ti", "Ti", "P", "P", "P", "P", "P", "P", "Ti", "Ti", "P", "P", "Ti", "Ti", "Ti", "Ti", "Ti", "Ti", "Ti", "Ti", "Ti", "Ti", "Ti", "Ti", "Ge", "Ge", "Ge", "Ge", "Ti", "Ti", "Ge", "Ge", "Ti", "Ti", "Ti", "Ti", "Ti", "Ti", "Ti", "Ti", "Ti", "Ti", "Ti", "Ti", "Ti", "Ti", "Ge", "Ge", "Ge", "Ge", "Ge", "Ge", "Ge", "Ge", "Ge", "Ge", "Ge", "Ge", "Ti", "Ti", "Ti", "Ti", "Ti", "Ti", "Ti", "Ti", "Ti", "Ti", "Ti", "Ti", "Ge", "Ge", "Ge", "Ge", "Ge", "Ge", "Ti", "Ti", "Ti", "Ti", "Ti", "Ti"], "cartesian_positions_angstrom": [[4.942, 13.547, -18.057], [6.662, 5.809, -18.064], [4.836, 8.382, -18.024], [4.834, 3.233, -18.027], [6.766, 0.644, -18.028], [6.769, 10.972, -18.032], [1.908, 4.503, -17.404], [1.955, 14.854, -17.399], [1.955, 12.241, -17.401], [1.91, 7.116, -17.401], [1.933, 9.677, -17.398], [1.932, 1.94, -17.397], [7.376, 13.547, -17.092], [4.229, 5.807, -17.097], [7.255, 8.41, -17.08], [7.254, 3.21, -17.085], [4.349, 10.946, -17.085], [4.347, 0.67, -17.08], [3.543, 13.546, -15.735], [0.322, 5.809, -15.736], [3.453, 8.407, -15.588], [3.452, 3.213, -15.59], [0.41, 10.95, -15.589], [0.411, 0.67, -15.587], [5.861, 14.81, -15.325], [5.742, 7.071, -15.325], [5.862, 12.283, -15.322], [5.741, 4.548, -15.322], [5.803, 9.678, -15.085], [5.803, 1.942, -15.086], [0.823, 8.382, -14.8], [0.818, 3.239, -14.805], [3.044, 10.974, -14.808], [3.047, 0.641, -14.802], [2.742, 5.808, -14.764], [1.126, 13.547, -14.759], [3.777, 13.544, -13.212], [0.095, 5.806, -13.211], [5.393, 11.446, -13.094], [6.213, 7.909, -13.098], [5.394, 0.17, -13.096], [6.216, 3.706, -13.097], [1.757, 15.278, -12.942], [1.756, 11.813, -12.946], [2.114, 4.074, -12.947], [2.112, 7.538, -12.943], [7.455, 11.62, -11.739], [4.154, 7.73, -11.741], [4.153, 3.882, -11.74], [7.455, 15.467, -11.737], [3.634, 0.163, -11.508], [0.236, 7.9, -11.509], [0.239, 3.708, -11.511], [3.631, 11.451, -11.507], [7.562, 13.543, -10.346], [4.047, 5.806, -10.346], [3.807, 13.544, -10.319], [0.065, 5.804, -10.322], [0.002, 9.794, -10.214], [3.866, 9.555, -10.215], [3.864, 2.057, -10.214], [0.001, 1.817, -10.213], [1.816, 13.544, -8.98], [2.054, 5.807, -8.98], [5.725, 13.544, -8.889], [5.886, 5.805, -8.89], [5.803, 9.675, -8.846], [5.802, 1.936, -8.846], [1.934, 9.677, -8.84], [1.933, 1.935, -8.839], [1.949, 7.709, -7.545], [1.948, 3.903, -7.545], [1.921, 15.444, -7.543], [1.923, 11.644, -7.543], [5.832, 7.73, -7.516], [5.777, 15.468, -7.514], [5.778, 11.619, -7.514], [5.83, 3.88, -7.515], [3.849, 11.616, -6.144], [3.848, -0.007, -6.144], [3.879, 3.874, -6.152], [3.881, 7.734, -6.152], [-0.009, 11.612, -6.151], [-0.01, -0.004, -6.151], [0.021, 3.878, -6.145], [0.022, 7.731, -6.145], [3.869, 13.542, -4.788], [3.869, 1.935, -4.788], [3.869, 5.804, -4.788], [3.869, 9.673, -4.788], [0.0, 13.542, -4.788], [0.0, 1.935, -4.788], [0.0, 5.804, -4.788], [0.0, 9.673, -4.788], [5.804, 9.673, -3.42], [5.804, 13.542, -3.42], [5.804, 1.935, -3.42], [5.804, 5.804, -3.42], [1.935, 9.673, -3.42], [1.935, 13.542, -3.42], [1.935, 1.935, -3.42], [1.935, 5.804, -3.42], [5.804, 11.608, -2.052], [5.804, 0.0, -2.052], [5.804, 3.869, -2.052], [5.804, 7.738, -2.052], [1.935, 11.608, -2.052], [1.935, 0.0, -2.052], [1.935, 3.869, -2.052], [1.935, 7.738, -2.052], [0.0, 7.738, -0.684], [0.0, 11.608, -0.684], [0.0, 0.0, -0.684], [0.0, 3.869, -0.684], [3.869, 7.738, -0.684], [3.869, 11.608, -0.684], [3.869, 0.0, -0.684], [3.869, 3.869, -0.684], [0.0, 9.673, 0.684], [0.0, 13.542, 0.684], [0.0, 1.935, 0.684], [0.0, 5.804, 0.684], [3.869, 9.673, 0.684], [3.869, 13.542, 0.684], [3.869, 1.935, 0.684], [3.869, 5.804, 0.684], [1.935, 5.804, 2.052], [1.935, 9.673, 2.052], [1.935, 13.542, 2.052], [1.935, 1.935, 2.052], [5.804, 5.804, 2.052], [5.804, 9.673, 2.052], [5.804, 13.542, 2.052], [5.804, 1.935, 2.052], [1.935, 7.738, 3.42], [1.935, 11.608, 3.42], [1.935, 0.0, 3.42], [1.935, 3.869, 3.42], [5.804, 7.738, 3.42], [5.804, 11.608, 3.42], [5.804, 0.0, 3.42], [5.804, 3.869, 3.42], [3.869, 3.869, 4.788], [3.869, 7.738, 4.788], [3.869, 11.608, 4.788], [3.869, 0.0, 4.788], [7.738, 3.869, 4.788], [7.738, 7.738, 4.788], [7.738, 11.608, 4.788], [7.738, 0.0, 4.788], [3.821, 5.804, 6.182], [3.863, 9.683, 6.146], [3.862, 13.543, 6.202], [3.859, 1.923, 6.147], [7.729, 5.804, 6.217], [7.747, 9.657, 6.145], [7.806, 13.543, 6.176], [7.74, 1.95, 6.146], [5.805, 9.661, 7.476], [5.799, 1.944, 7.478], [5.85, 13.545, 7.479], [1.929, 1.927, 7.497], [1.935, 9.678, 7.499], [5.75, 5.804, 7.537], [1.923, 5.805, 7.606], [1.955, 13.54, 7.632], [5.94, 11.598, 8.792], [5.931, 0.012, 8.806], [5.638, 3.84, 8.87], [5.643, 7.767, 8.871], [1.988, 3.818, 8.988], [1.999, 7.786, 8.992], [1.873, 0.048, 9.004], [1.889, 11.554, 9.007], [7.611, 7.752, 10.102], [7.604, 3.856, 10.105], [4.034, 0.115, 10.161], [4.06, 11.461, 10.17], [7.577, 11.518, 10.548], [7.572, 0.082, 10.562], [3.915, 3.733, 10.594], [3.927, 7.881, 10.603], [1.898, 9.702, 10.715], [1.892, 1.901, 10.715], [3.914, 13.532, 11.244], [7.549, 5.804, 11.326], [0.096, 13.54, 12.178], [3.545, 5.802, 12.183], [0.362, 8.604, 12.358], [0.371, 3.005, 12.362], [5.597, 1.909, 12.416], [5.574, 9.69, 12.415], [3.175, 0.732, 12.457], [3.16, 10.873, 12.47], [5.555, 12.248, 12.625], [5.812, 4.502, 12.62], [5.809, 7.097, 12.624], [5.557, 14.824, 12.628], [0.729, 11.022, 13.055], [0.74, 0.583, 13.062], [2.823, 3.217, 13.104], [2.818, 8.38, 13.112], [2.563, 13.533, 13.298], [1.114, 5.797, 13.395], [7.472, 13.535, 14.697], [3.887, 5.796, 14.701], [6.497, 0.672, 14.716], [6.495, 10.922, 14.716], [4.849, 3.188, 14.715], [4.849, 8.409, 14.719], [7.578, 8.378, 14.728], [7.576, 3.215, 14.726], [6.621, 5.797, 14.769], [4.721, 13.535, 14.776], [3.778, 0.642, 14.77], [3.777, 10.949, 14.773], [2.748, 3.242, 16.281], [2.754, 8.347, 16.289], [2.718, 13.534, 16.383], [0.848, 0.623, 16.296], [0.875, 5.794, 16.396], [0.854, 10.965, 16.291], [5.666, 1.927, 16.913], [5.684, 7.089, 16.903], [5.658, 12.24, 16.908], [5.682, 4.504, 16.904], [5.673, 9.666, 16.915], [5.655, 14.829, 16.904], [0.292, 3.203, 17.247], [0.298, 8.389, 17.25], [0.261, 13.532, 17.233], [3.301, 0.653, 17.27], [3.34, 5.795, 17.238], [3.307, 10.943, 17.272], [7.182, 0.632, 18.672], [7.179, 5.8, 18.695], [7.198, 10.96, 18.668], [4.136, 3.223, 18.665], [4.151, 8.371, 18.672], [4.151, 13.54, 18.693], [1.798, 4.508, 19.023], [1.804, 9.665, 19.038], [1.786, 14.823, 19.025], [1.788, 1.929, 19.037], [1.807, 7.084, 19.021], [1.795, 12.246, 19.03], [6.597, 3.214, 19.59], [6.617, 8.381, 19.603], [6.615, 13.528, 19.606], [4.723, 0.648, 19.614], [4.721, 5.792, 19.611], [4.743, 10.955, 19.605], [0.901, 3.22, 21.203], [0.946, 8.372, 21.199], [0.942, 13.538, 21.202], [2.645, 0.634, 21.2], [2.648, 5.798, 21.2], [2.69, 10.956, 21.206], [7.645, 0.627, 21.198], [7.65, 5.804, 21.209], [7.692, 10.953, 21.191], [3.64, 3.215, 21.188], [3.686, 8.364, 21.198], [3.681, 13.542, 21.21]]}, "structure_relaxed_in_r2scan": {"lattice_angstrom": [[7.738, 0.0, 0.0], [0.0, 15.477, 0.0], [-0.158, -2.59, 40.87]], "species": ["Ti", "Ti", "Ti", "Ti", "Ti", "Ti", "Ti", "Ti", "Ti", "Ti", "Ti", "Ti", "Ge", "Ge", "Ge", "Ge", "Ge", "Ge", "Ge", "Ge", "Ge", "Ge", "Ge", "Ge", "Ti", "Ti", "Ti", "Ti", "Ti", "Ti", "Ti", "Ti", "Ti", "Ti", "Ti", "Ti", "Ti", "Ti", "P", "P", "P", "P", "P", "P", "P", "P", "Al", "Al", "Al", "Al", "Al", "Al", "Al", "Al", "P", "P", "P", "P", "P", "P", "P", "P", "Al", "Al", "Al", "Al", "Al", "Al", "Al", "Al", "P", "P", "P", "P", "P", "P", "P", "P", "Al", "Al", "Al", "Al", "Al", "Al", "Al", "Al", "P", "P", "P", "P", "P", "P", "P", "P", "Al", "Al", "Al", "Al", "Al", "Al", "Al", "Al", "P", "P", "P", "P", "P", "P", "P", "P", "Al", "Al", "Al", "Al", "Al", "Al", "Al", "Al", "P", "P", "P", "P", "P", "P", "P", "P", "Al", "Al", "Al", "Al", "Al", "Al", "Al", "Al", "P", "P", "P", "P", "P", "P", "P", "P", "Al", "Al", "Al", "Al", "Al", "Al", "Al", "Al", "P", "P", "P", "P", "P", "P", "P", "P", "Al", "Al", "Al", "Al", "Al", "Al", "Al", "Al", "P", "P", "P", "P", "P", "P", "P", "P", "Al", "Al", "Al", "Al", "Al", "Al", "Al", "Al", "Ti", "Ti", "P", "P", "P", "P", "P", "P", "Ti", "Ti", "P", "P", "Ti", "Ti", "Ti", "Ti", "Ti", "Ti", "Ti", "Ti", "Ti", "Ti", "Ti", "Ti", "Ge", "Ge", "Ge", "Ge", "Ti", "Ti", "Ge", "Ge", "Ti", "Ti", "Ti", "Ti", "Ti", "Ti", "Ti", "Ti", "Ti", "Ti", "Ti", "Ti", "Ti", "Ti", "Ge", "Ge", "Ge", "Ge", "Ge", "Ge", "Ge", "Ge", "Ge", "Ge", "Ge", "Ge", "Ti", "Ti", "Ti", "Ti", "Ti", "Ti", "Ti", "Ti", "Ti", "Ti", "Ti", "Ti", "Ge", "Ge", "Ge", "Ge", "Ge", "Ge", "Ti", "Ti", "Ti", "Ti", "Ti", "Ti"], "cartesian_positions_angstrom": [[4.907, 13.547, -18.074], [6.692, 5.808, -18.077], [4.839, 8.381, -18.084], [4.838, 3.235, -18.083], [6.76, 0.643, -18.084], [6.761, 10.974, -18.085], [1.931, 4.503, -17.445], [1.93, 14.852, -17.444], [1.929, 12.241, -17.445], [1.932, 7.114, -17.442], [1.931, 9.677, -17.449], [1.93, 1.939, -17.45], [7.343, 13.546, -17.116], [4.257, 5.808, -17.115], [7.258, 8.417, -17.15], [7.258, 3.2, -17.154], [4.342, 10.939, -17.151], [4.341, 0.678, -17.149], [3.523, 13.547, -15.764], [0.338, 5.808, -15.765], [3.482, 8.413, -15.632], [3.482, 3.203, -15.632], [0.38, 10.942, -15.632], [0.38, 0.674, -15.633], [5.797, 14.825, -15.347], [5.803, 7.087, -15.346], [5.797, 12.267, -15.347], [5.804, 4.528, -15.347], [5.8, 9.677, -15.11], [5.801, 1.939, -15.111], [0.898, 8.336, -14.917], [0.897, 3.28, -14.918], [2.964, 11.019, -14.918], [2.963, 0.597, -14.916], [2.748, 5.807, -14.802], [1.113, 13.546, -14.801], [3.992, 13.544, -13.257], [-0.131, 5.806, -13.257], [5.493, 11.428, -13.095], [6.11, 7.926, -13.095], [5.492, 0.186, -13.095], [6.11, 3.687, -13.096], [1.845, 15.269, -12.94], [1.845, 11.82, -12.941], [2.018, 4.082, -12.942], [2.018, 7.53, -12.941], [7.533, 11.629, -11.74], [4.069, 7.721, -11.741], [4.069, 3.89, -11.741], [7.533, 15.46, -11.74], [3.711, 0.144, -11.513], [0.153, 7.882, -11.513], [0.153, 3.729, -11.514], [3.711, 11.468, -11.514], [7.61, 13.544, -10.327], [3.993, 5.806, -10.328], [3.855, 13.544, -10.302], [0.01, 5.805, -10.302], [0.01, 9.787, -10.221], [3.855, 9.563, -10.221], [3.855, 2.048, -10.221], [0.01, 1.824, -10.221], [1.86, 13.543, -8.986], [2.006, 5.805, -8.987], [5.758, 13.543, -8.889], [5.845, 5.805, -8.89], [5.802, 9.674, -8.87], [5.802, 1.936, -8.87], [1.933, 9.674, -8.847], [1.933, 1.936, -8.847], [1.938, 7.707, -7.542], [1.938, 3.903, -7.542], [1.929, 15.446, -7.542], [1.93, 11.64, -7.542], [5.819, 7.735, -7.516], [5.787, 15.474, -7.516], [5.787, 11.612, -7.516], [5.819, 3.875, -7.516], [3.855, 11.614, -6.153], [3.855, -0.006, -6.153], [3.871, 3.872, -6.16], [3.871, 7.736, -6.16], [-0.004, 11.61, -6.16], [-0.004, -0.002, -6.16], [0.013, 3.876, -6.153], [0.013, 7.732, -6.153], [3.869, 13.542, -4.788], [3.869, 1.935, -4.788], [3.869, 5.804, -4.788], [3.869, 9.673, -4.788], [0.0, 13.542, -4.788], [0.0, 1.935, -4.788], [0.0, 5.804, -4.788], [0.0, 9.673, -4.788], [5.804, 9.673, -3.42], [5.804, 13.542, -3.42], [5.804, 1.935, -3.42], [5.804, 5.804, -3.42], [1.935, 9.673, -3.42], [1.935, 13.542, -3.42], [1.935, 1.935, -3.42], [1.935, 5.804, -3.42], [5.804, 11.608, -2.052], [5.804, 0.0, -2.052], [5.804, 3.869, -2.052], [5.804, 7.738, -2.052], [1.935, 11.608, -2.052], [1.935, 0.0, -2.052], [1.935, 3.869, -2.052], [1.935, 7.738, -2.052], [0.0, 7.738, -0.684], [0.0, 11.608, -0.684], [0.0, 0.0, -0.684], [0.0, 3.869, -0.684], [3.869, 7.738, -0.684], [3.869, 11.608, -0.684], [3.869, 0.0, -0.684], [3.869, 3.869, -0.684], [0.0, 9.673, 0.684], [0.0, 13.542, 0.684], [0.0, 1.935, 0.684], [0.0, 5.804, 0.684], [3.869, 9.673, 0.684], [3.869, 13.542, 0.684], [3.869, 1.935, 0.684], [3.869, 5.804, 0.684], [1.935, 5.804, 2.052], [1.935, 9.673, 2.052], [1.935, 13.542, 2.052], [1.935, 1.935, 2.052], [5.804, 5.804, 2.052], [5.804, 9.673, 2.052], [5.804, 13.542, 2.052], [5.804, 1.935, 2.052], [1.935, 7.738, 3.42], [1.935, 11.608, 3.42], [1.935, 0.0, 3.42], [1.935, 3.869, 3.42], [5.804, 7.738, 3.42], [5.804, 11.608, 3.42], [5.804, 0.0, 3.42], [5.804, 3.869, 3.42], [3.869, 3.869, 4.788], [3.869, 7.738, 4.788], [3.869, 11.608, 4.788], [3.869, 0.0, 4.788], [7.738, 3.869, 4.788], [7.738, 7.738, 4.788], [7.738, 11.608, 4.788], [7.738, 0.0, 4.788], [3.824, 5.804, 6.169], [3.867, 9.685, 6.146], [3.87, 13.542, 6.176], [3.864, 1.922, 6.145], [7.766, 5.804, 6.196], [7.777, 9.664, 6.135], [7.842, 13.542, 6.161], [7.775, 1.943, 6.134], [5.833, 9.685, 7.456], [5.83, 1.921, 7.454], [5.869, 13.542, 7.438], [1.946, 1.923, 7.533], [1.948, 9.682, 7.532], [5.779, 5.804, 7.492], [1.943, 5.802, 7.633], [1.99, 13.542, 7.645], [5.944, 11.623, 8.769], [5.943, -0.016, 8.768], [5.705, 3.837, 8.795], [5.707, 7.77, 8.801], [2.017, 3.816, 8.999], [2.021, 7.788, 8.998], [1.932, 0.039, 9.02], [1.934, 11.565, 9.018], [7.615, 7.777, 10.133], [7.608, 3.818, 10.134], [4.141, 0.278, 10.238], [4.142, 11.331, 10.24], [7.562, 11.554, 10.518], [7.557, 0.058, 10.52], [4.042, 3.458, 10.505], [4.038, 8.135, 10.512], [1.906, 9.736, 10.742], [1.904, 1.869, 10.742], [3.935, 13.541, 11.211], [7.409, 5.799, 11.29], [0.04, 13.541, 12.227], [3.425, 5.802, 12.335], [0.304, 8.656, 12.36], [0.308, 2.952, 12.366], [5.431, 1.9, 12.422], [5.429, 9.702, 12.424], [3.078, 0.705, 12.529], [3.077, 10.901, 12.53], [5.508, 12.252, 12.643], [5.711, 4.501, 12.628], [5.714, 7.099, 12.628], [5.506, 14.825, 12.643], [0.653, 11.078, 13.038], [0.655, 0.526, 13.045], [2.768, 3.265, 13.124], [2.764, 8.342, 13.132], [2.501, 13.539, 13.275], [1.043, 5.796, 13.334], [7.446, 13.539, 14.724], [3.852, 5.8, 14.767], [6.464, 0.693, 14.736], [6.469, 10.907, 14.737], [4.786, 3.181, 14.744], [4.791, 8.417, 14.743], [7.531, 8.346, 14.727], [7.526, 3.251, 14.729], [6.581, 5.799, 14.764], [4.681, 13.537, 14.791], [3.742, 0.624, 14.799], [3.746, 10.97, 14.8], [2.722, 3.249, 16.334], [2.732, 8.347, 16.337], [2.686, 13.538, 16.398], [0.818, 0.626, 16.309], [0.853, 5.8, 16.368], [0.827, 10.969, 16.307], [5.636, 1.931, 16.934], [5.654, 7.092, 16.912], [5.636, 12.24, 16.912], [5.65, 4.505, 16.912], [5.643, 9.668, 16.934], [5.633, 14.832, 16.911], [0.265, 3.209, 17.262], [0.273, 8.39, 17.26], [0.238, 13.535, 17.256], [3.27, 0.655, 17.299], [3.301, 5.796, 17.277], [3.279, 10.943, 17.302], [7.157, 0.634, 18.692], [7.152, 5.798, 18.708], [7.17, 10.962, 18.695], [4.119, 3.224, 18.703], [4.131, 8.371, 18.701], [4.133, 13.537, 18.711], [1.767, 4.506, 19.057], [1.777, 9.667, 19.067], [1.762, 14.824, 19.053], [1.76, 1.933, 19.066], [1.775, 7.088, 19.052], [1.771, 12.247, 19.057], [6.579, 3.218, 19.616], [6.594, 8.382, 19.619], [6.589, 13.533, 19.627], [4.703, 0.643, 19.633], [4.698, 5.794, 19.631], [4.717, 10.956, 19.631], [0.877, 3.22, 21.238], [0.909, 8.374, 21.224], [0.908, 13.537, 21.224], [2.637, 0.636, 21.222], [2.636, 5.799, 21.223], [2.669, 10.958, 21.237], [7.634, 0.632, 21.216], [7.635, 5.803, 21.224], [7.674, 10.957, 21.226], [3.612, 3.22, 21.229], [3.653, 8.37, 21.22], [3.649, 13.542, 21.225]]}}, {"contact_face": "(10-10)", "contact_strains_percent": [5.3, -3.3], "area_angstrom2": 119.8, "formula": "Al72Ge36P81Ti74", "electron_barrier_eV": 0.83, "hole_barrier_eV": 1.42, "interface_energy_J_per_m2": 0.8, "rough_electron_barriers_at_the_semiconductors_upper_and_lower_faces_from_the_field_in_its_middle_eV": [1.02, 0.65], "k_mesh": [6, 2, 1], "largest_force_eV_per_angstrom": 0.145, "relaxation_settled": true, "thickest_mixed_layer_angstrom": 0.1, "contact_atoms": 110, "contact_atoms_over_3.6_angstrom_from_the_semiconductors": 73, "structure_from_the_learned_potential": {"lattice_angstrom": [[3.869, 3.869, 0.0], [-15.477, 15.477, 0.0], [4.992, -8.509, 41.054]], "species": ["Ti", "Ti", "Ti", "Ti", "Ti", "Ti", "Ti", "Ti", "Ti", "Ti", "Ti", "Ti", "Ge", "Ge", "Ge", "Ge", "Ge", "Ge", "Ge", "Ge", "Ge", "Ge", "Ge", "Ge", "Ti", "Ti", "Ti", "Ti", "Ti", "Ti", "Ti", "Ti", "Ti", "Ti", "Ti", "Ti", "P", "P", "P", "Ti", "P", "Ti", "P", "P", "P", "P", "Al", "Al", "Al", "Al", "Al", "Al", "Al", "Al", "P", "P", "P", "P", "P", "P", "P", "P", "Al", "Al", "Al", "Al", "Al", "Al", "Al", "Al", "P", "P", "P", "P", "P", "P", "P", "P", "Al", "Al", "Al", "Al", "Al", "Al", "Al", "Al", "P", "P", "P", "P", "P", "P", "P", "P", "Al", "Al", "Al", "Al", "Al", "Al", "Al", "Al", "P", "P", "P", "P", "P", "P", "P", "P", "Al", "Al", "Al", "Al", "Al", "Al", "Al", "Al", "P", "P", "P", "P", "P", "P", "P", "P", "Al", "Al", "Al", "Al", "Al", "Al", "Al", "Al", "P", "P", "P", "P", "P", "P", "P", "P", "Al", "Al", "Al", "Al", "Al", "Al", "Al", "Al", "P", "P", "P", "P", "P", "P", "P", "P", "Al", "Al", "Al", "Al", "Al", "Al", "Al", "Al", "P", "P", "P", "P", "P", "P", "P", "P", "Al", "Al", "Al", "Al", "Al", "Al", "Al", "Al", "P", "P", "P", "P", "P", "P", "P", "P", "Ti", "P", "Ti", "Ti", "Ti", "Ti", "Ti", "Ti", "Ti", "Ti", "Ti", "Ti", "Ti", "Ge", "Ge", "Ge", "Ti", "Ge", "Ti", "Ti", "Ti", "Ge", "Ge", "Ti", "Ti", "Ti", "Ti", "Ti", "Ti", "Ti", "Ti", "Ti", "Ti", "Ti", "Ti", "Ti", "Ti", "Ge", "Ge", "Ge", "Ge", "Ge", "Ge", "Ge", "Ge", "Ge", "Ge", "Ge", "Ge", "Ti", "Ti", "Ti", "Ti", "Ti", "Ti", "Ti", "Ti", "Ti", "Ti", "Ti", "Ti", "Ge", "Ge", "Ge", "Ge", "Ge", "Ge", "Ti", "Ti", "Ti", "Ti", "Ti", "Ti"], "cartesian_positions_angstrom": [[0.52, 3.869, -18.13], [-0.247, 0.484, -18.082], [-10.591, 10.798, -17.953], [-10.025, 14.01, -17.93], [-5.264, 5.817, -17.969], [-4.721, 8.976, -17.972], [-2.404, 4.836, -17.48], [-0.426, 6.749, -17.473], [-12.87, 14.999, -17.427], [-5.73, 11.803, -17.425], [-10.954, 16.95, -17.392], [-7.728, 9.906, -17.371], [-1.69, 2.311, -17.143], [1.966, 2.085, -17.062], [-2.938, 7.41, -17.024], [-6.983, 7.41, -17.024], [-12.336, 12.375, -16.983], [-8.287, 12.443, -16.975], [-0.401, 4.714, -15.779], [-14.836, 15.156, -15.661], [-4.362, 4.857, -15.669], [-5.653, 9.856, -15.641], [-10.994, 14.927, -15.568], [-9.758, 9.808, -15.548], [2.06, 4.195, -15.417], [-10.341, 12.349, -15.278], [-4.871, 7.391, -15.203], [-3.024, 9.403, -15.144], [0.16, 2.254, -14.999], [-8.479, 14.276, -14.914], [-2.71, 3.136, -14.928], [-13.201, 13.419, -14.679], [-12.65, 16.783, -14.696], [-1.942, 6.371, -14.685], [-7.818, 8.26, -14.642], [-7.423, 11.444, -14.613], [-3.08, 7.868, -13.215], [-9.332, 12.221, -13.127], [1.903, 3.467, -13.154], [-5.149, 9.464, -13.154], [-6.132, 7.114, -13.086], [-4.394, 5.255, -13.095], [-9.452, 15.578, -12.986], [-13.431, 15.281, -12.969], [-1.895, 4.288, -12.987], [-5.721, 11.872, -12.867], [-0.177, 6.465, -12.508], [-11.366, 11.787, -11.709], [-11.595, 19.139, -11.73], [-11.453, 15.443, -11.647], [0.024, 3.656, -11.642], [-7.645, 11.822, -11.55], [-7.726, 7.906, -11.502], [-4.268, 7.678, -11.224], [-4.017, 5.558, -10.428], [-0.036, 1.736, -10.328], [0.016, 5.639, -10.327], [-7.627, 13.737, -10.241], [-11.562, 17.336, -10.237], [-11.497, 13.582, -10.213], [-3.99, 9.782, -10.196], [-7.705, 9.845, -10.204], [-2.018, 5.721, -9.058], [-13.548, 17.352, -8.935], [-1.954, 9.628, -8.915], [-13.488, 13.549, -8.89], [1.934, 5.752, -8.926], [-9.581, 13.626, -8.867], [-9.643, 9.753, -8.824], [-5.845, 9.748, -8.756], [-1.974, 7.66, -7.603], [-5.813, 7.718, -7.536], [-1.957, 3.848, -7.586], [1.907, 3.826, -7.557], [-13.54, 15.469, -7.517], [-9.625, 11.682, -7.498], [-9.641, 15.518, -7.488], [-5.793, 11.683, -7.458], [-7.72, 7.74, -6.126], [-7.73, 11.622, -6.113], [-0.022, 7.724, -6.188], [-3.868, 7.728, -6.161], [-0.018, -0.007, -6.164], [-0.022, 3.865, -6.171], [-11.579, 11.621, -6.138], [-11.602, 15.482, -6.147], [-7.738, 9.673, -4.788], [-7.738, 13.542, -4.788], [-3.869, 5.804, -4.788], [-3.869, 9.673, -4.788], [0.0, 1.935, -4.788], [0.0, 5.804, -4.788], [-11.608, 13.542, -4.788], [-11.608, 17.412, -4.788], [-5.804, 5.804, -3.42], [-5.804, 9.673, -3.42], [1.935, 5.804, -3.42], [-1.935, 5.804, -3.42], [-9.673, 17.412, -3.42], [1.935, 1.935, -3.42], [-5.804, 13.542, -3.42], [-9.673, 13.542, -3.42], [-5.804, 7.738, -2.052], [-5.804, 11.608, -2.052], [-1.935, 3.869, -2.052], [-1.935, 7.738, -2.052], [-13.542, 15.477, -2.052], [1.935, 3.869, -2.052], [-9.673, 11.608, -2.052], [-9.673, 15.477, -2.052], [0.0, 7.738, -0.684], [-3.869, 7.738, -0.684], [0.0, 0.0, -0.684], [0.0, 3.869, -0.684], [-11.608, 11.608, -0.684], [-11.608, 15.477, -0.684], [-7.738, 7.738, -0.684], [-7.738, 11.608, -0.684], [-3.869, 5.804, 0.684], [-3.869, 9.673, 0.684], [0.0, 1.935, 0.684], [0.0, 5.804, 0.684], [-11.608, 13.542, 0.684], [-11.608, 17.412, 0.684], [-7.738, 9.673, 0.684], [-7.738, 13.542, 0.684], [1.935, 5.804, 2.052], [-1.935, 5.804, 2.052], [-9.673, 17.412, 2.052], [1.935, 1.935, 2.052], [-5.804, 13.542, 2.052], [-9.673, 13.542, 2.052], [-5.804, 5.804, 2.052], [-5.804, 9.673, 2.052], [-1.935, 3.869, 3.42], [-1.935, 7.738, 3.42], [-13.542, 15.477, 3.42], [1.935, 3.869, 3.42], [-9.673, 11.608, 3.42], [-9.673, 15.477, 3.42], [-5.804, 7.738, 3.42], [-5.804, 11.608, 3.42], [0.0, 0.0, 4.788], [0.0, 3.869, 4.788], [-11.608, 11.608, 4.788], [-11.608, 15.477, 4.788], [-7.738, 7.738, 4.788], [-7.738, 11.608, 4.788], [-3.869, 3.869, 4.788], [-3.869, 7.738, 4.788], [0.065, 1.962, 6.138], [0.017, 5.83, 6.142], [-11.688, 13.54, 6.159], [-11.65, 17.421, 6.151], [-7.757, 9.653, 6.173], [-7.785, 13.515, 6.152], [-3.803, 5.808, 6.208], [-3.836, 9.649, 6.174], [-1.881, 2.1, 7.412], [-9.747, 13.532, 7.504], [-5.856, 13.446, 7.524], [-5.795, 9.553, 7.517], [-9.77, 17.388, 7.554], [1.951, 2.014, 7.583], [-1.889, 9.641, 7.568], [-1.839, 5.88, 7.607], [-9.896, 11.559, 8.801], [2.002, 4.13, 8.804], [-5.757, 11.454, 8.889], [-13.597, 15.491, 8.908], [-9.871, 15.427, 8.942], [-1.788, 3.902, 8.953], [-5.738, 7.662, 8.986], [-1.773, 7.785, 9.048], [-7.866, 11.45, 9.942], [-11.79, 14.738, 10.281], [-3.634, 4.516, 10.284], [-7.924, 15.632, 10.324], [0.158, 4.09, 10.293], [-0.044, 0.056, 10.33], [-3.757, 7.335, 10.353], [-3.809, 11.312, 10.389], [-8.32, 9.51, 11.251], [-8.181, 13.345, 11.294], [1.684, 2.508, 11.252], [-0.924, 5.305, 12.259], [-11.072, 15.741, 12.442], [-5.885, 6.546, 12.38], [-0.852, 1.351, 12.506], [-5.736, 10.684, 12.569], [-1.54, 7.846, 12.437], [-10.736, 11.893, 12.652], [-3.44, 5.873, 12.594], [-13.727, 16.091, 12.677], [-11.829, 18.128, 12.725], [-8.259, 11.315, 12.824], [-6.306, 13.198, 12.836], [-12.538, 13.483, 12.807], [-2.568, 3.05, 12.84], [-4.232, 8.8, 12.938], [-7.313, 8.368, 13.22], [0.736, 3.614, 13.203], [-9.37, 14.097, 13.283], [-2.937, 7.433, 14.735], [-3.825, 4.295, 14.713], [-14.031, 14.588, 14.801], [-1.048, 5.483, 14.779], [-13.299, 17.674, 14.848], [-5.721, 6.239, 14.843], [-11.404, 15.745, 14.892], [-0.499, 1.035, 14.886], [-7.909, 12.737, 14.969], [-8.7, 9.711, 14.961], [-5.992, 10.825, 14.984], [-10.652, 11.561, 15.017], [0.85, 3.581, 16.493], [-9.353, 14.034, 16.57], [-4.29, 8.738, 16.479], [-2.411, 2.989, 16.424], [-12.678, 13.313, 16.534], [-7.45, 8.217, 16.566], [-13.656, 16.184, 17.003], [-8.388, 11.148, 17.131], [-3.339, 5.856, 16.91], [-11.725, 18.14, 17.003], [-6.42, 13.055, 17.096], [-1.408, 7.794, 16.954], [-0.743, 1.337, 17.423], [-10.94, 11.74, 17.517], [-5.86, 6.461, 17.418], [-0.807, 5.254, 17.372], [-11.09, 15.634, 17.447], [-5.863, 10.466, 17.498], [1.772, 2.692, 18.844], [-8.427, 13.112, 18.885], [-3.343, 7.818, 18.827], [-3.3, 3.909, 18.811], [-13.599, 14.284, 18.861], [-8.375, 9.097, 18.904], [1.156, 5.238, 19.249], [-9.075, 15.641, 19.253], [-3.928, 10.378, 19.288], [-0.769, 3.306, 19.256], [-11.015, 13.731, 19.276], [-5.861, 8.42, 19.259], [0.156, 0.426, 19.78], [-10.002, 10.825, 19.818], [-4.953, 5.561, 19.776], [-1.678, 6.16, 19.752], [-11.997, 16.563, 19.786], [-6.812, 11.368, 19.827], [-0.325, 4.811, 21.45], [-10.554, 15.257, 21.426], [-5.462, 9.885, 21.433], [-1.215, 1.796, 21.454], [-11.412, 12.25, 21.404], [-6.324, 6.913, 21.461], [1.55, 2.905, 21.442], [-8.64, 13.414, 21.408], [-3.586, 7.986, 21.448], [-3.094, 3.711, 21.443], [-13.286, 14.143, 21.442], [-8.221, 8.759, 21.45]]}, "structure_relaxed_in_r2scan": {"lattice_angstrom": [[3.869, 3.869, 0.0], [-15.477, 15.477, 0.0], [5.018, -8.447, 41.01]], "species": ["Ti", "Ti", "Ti", "Ti", "Ti", "Ti", "Ti", "Ti", "Ti", "Ti", "Ti", "Ti", "Ge", "Ge", "Ge", "Ge", "Ge", "Ge", "Ge", "Ge", "Ge", "Ge", "Ge", "Ge", "Ti", "Ti", "Ti", "Ti", "Ti", "Ti", "Ti", "Ti", "Ti", "Ti", "Ti", "Ti", "P", "P", "P", "Ti", "P", "Ti", "P", "P", "P", "P", "Al", "Al", "Al", "Al", "Al", "Al", "Al", "Al", "P", "P", "P", "P", "P", "P", "P", "P", "Al", "Al", "Al", "Al", "Al", "Al", "Al", "Al", "P", "P", "P", "P", "P", "P", "P", "P", "Al", "Al", "Al", "Al", "Al", "Al", "Al", "Al", "P", "P", "P", "P", "P", "P", "P", "P", "Al", "Al", "Al", "Al", "Al", "Al", "Al", "Al", "P", "P", "P", "P", "P", "P", "P", "P", "Al", "Al", "Al", "Al", "Al", "Al", "Al", "Al", "P", "P", "P", "P", "P", "P", "P", "P", "Al", "Al", "Al", "Al", "Al", "Al", "Al", "Al", "P", "P", "P", "P", "P", "P", "P", "P", "Al", "Al", "Al", "Al", "Al", "Al", "Al", "Al", "P", "P", "P", "P", "P", "P", "P", "P", "Al", "Al", "Al", "Al", "Al", "Al", "Al", "Al", "P", "P", "P", "P", "P", "P", "P", "P", "Al", "Al", "Al", "Al", "Al", "Al", "Al", "Al", "P", "P", "P", "P", "P", "P", "P", "P", "Ti", "P", "Ti", "Ti", "Ti", "Ti", "Ti", "Ti", "Ti", "Ti", "Ti", "Ti", "Ti", "Ge", "Ge", "Ge", "Ti", "Ge", "Ti", "Ti", "Ti", "Ge", "Ge", "Ti", "Ti", "Ti", "Ti", "Ti", "Ti", "Ti", "Ti", "Ti", "Ti", "Ti", "Ti", "Ti", "Ti", "Ge", "Ge", "Ge", "Ge", "Ge", "Ge", "Ge", "Ge", "Ge", "Ge", "Ge", "Ge", "Ti", "Ti", "Ti", "Ti", "Ti", "Ti", "Ti", "Ti", "Ti", "Ti", "Ti", "Ti", "Ge", "Ge", "Ge", "Ge", "Ge", "Ge", "Ti", "Ti", "Ti", "Ti", "Ti", "Ti"], "cartesian_positions_angstrom": [[0.573, 3.928, -18.064], [-0.235, 0.528, -18.027], [-10.586, 10.834, -17.942], [-10.056, 13.979, -17.894], [-5.25, 5.871, -17.974], [-4.67, 9.002, -17.97], [-2.439, 4.86, -17.461], [-0.41, 6.724, -17.444], [-12.892, 15.012, -17.364], [-5.707, 11.8, -17.387], [-10.959, 16.948, -17.33], [-7.738, 9.937, -17.35], [-1.659, 2.364, -17.095], [1.984, 2.118, -16.997], [-2.896, 7.429, -16.987], [-6.944, 7.485, -17.012], [-12.357, 12.378, -16.983], [-8.231, 12.481, -16.971], [-0.455, 4.707, -15.755], [-14.85, 15.177, -15.616], [-4.39, 4.864, -15.685], [-5.66, 9.844, -15.64], [-11.008, 14.906, -15.549], [-9.79, 9.788, -15.533], [2.015, 4.252, -15.348], [-10.313, 12.345, -15.335], [-4.858, 7.38, -15.185], [-3.042, 9.441, -15.192], [0.146, 2.3, -14.934], [-8.509, 14.292, -14.892], [-2.732, 3.169, -14.903], [-13.156, 13.431, -14.66], [-12.727, 16.724, -14.633], [-1.92, 6.368, -14.567], [-7.79, 8.291, -14.598], [-7.415, 11.451, -14.582], [-3.067, 7.967, -13.236], [-9.358, 12.211, -13.134], [1.898, 3.259, -13.123], [-5.126, 9.503, -13.111], [-6.111, 7.113, -13.086], [-4.489, 5.242, -13.1], [-9.465, 15.613, -12.95], [-13.445, 15.198, -12.913], [-1.941, 4.288, -12.914], [-5.729, 11.897, -12.849], [-0.05, 6.47, -12.524], [-11.351, 11.774, -11.694], [-11.614, 19.111, -11.705], [-11.457, 15.42, -11.609], [-0.015, 3.602, -11.642], [-7.663, 11.786, -11.562], [-7.699, 7.965, -11.534], [-4.325, 7.704, -11.251], [-3.999, 5.593, -10.439], [-0.037, 1.705, -10.309], [0.046, 5.603, -10.351], [-7.636, 13.715, -10.249], [-11.57, 17.314, -10.215], [-11.492, 13.558, -10.189], [-3.971, 9.818, -10.226], [-7.703, 9.853, -10.181], [-2.005, 5.724, -9.084], [-13.553, 17.342, -8.924], [-1.949, 9.641, -8.947], [-13.489, 13.537, -8.884], [1.931, 5.738, -8.922], [-9.571, 13.615, -8.859], [-9.646, 9.745, -8.83], [-5.82, 9.761, -8.778], [-1.96, 7.666, -7.624], [-5.802, 7.724, -7.549], [-1.956, 3.849, -7.598], [1.905, 3.817, -7.547], [-13.542, 15.459, -7.51], [-9.628, 11.672, -7.492], [-9.641, 15.51, -7.481], [-5.786, 11.684, -7.457], [-7.707, 7.742, -6.136], [-7.724, 11.619, -6.12], [-0.022, 7.726, -6.201], [-3.858, 7.728, -6.178], [-0.02, -0.01, -6.163], [-0.029, 3.864, -6.176], [-11.578, 11.62, -6.139], [-11.602, 15.479, -6.149], [-7.738, 9.673, -4.788], [-7.738, 13.542, -4.788], [-3.869, 5.804, -4.788], [-3.869, 9.673, -4.788], [0.0, 1.935, -4.788], [0.0, 5.804, -4.788], [-11.608, 13.542, -4.788], [-11.608, 17.412, -4.788], [-5.804, 5.804, -3.42], [-5.804, 9.673, -3.42], [1.935, 5.804, -3.42], [-1.935, 5.804, -3.42], [-9.673, 17.412, -3.42], [1.935, 1.935, -3.42], [-5.804, 13.542, -3.42], [-9.673, 13.542, -3.42], [-5.804, 7.738, -2.052], [-5.804, 11.608, -2.052], [-1.935, 3.869, -2.052], [-1.935, 7.738, -2.052], [-13.542, 15.477, -2.052], [1.935, 3.869, -2.052], [-9.673, 11.608, -2.052], [-9.673, 15.477, -2.052], [0.0, 7.738, -0.684], [-3.869, 7.738, -0.684], [0.0, 0.0, -0.684], [0.0, 3.869, -0.684], [-11.608, 11.608, -0.684], [-11.608, 15.477, -0.684], [-7.738, 7.738, -0.684], [-7.738, 11.608, -0.684], [-3.869, 5.804, 0.684], [-3.869, 9.673, 0.684], [0.0, 1.935, 0.684], [0.0, 5.804, 0.684], [-11.608, 13.542, 0.684], [-11.608, 17.412, 0.684], [-7.738, 9.673, 0.684], [-7.738, 13.542, 0.684], [1.935, 5.804, 2.052], [-1.935, 5.804, 2.052], [-9.673, 17.412, 2.052], [1.935, 1.935, 2.052], [-5.804, 13.542, 2.052], [-9.673, 13.542, 2.052], [-5.804, 5.804, 2.052], [-5.804, 9.673, 2.052], [-1.935, 3.869, 3.42], [-1.935, 7.738, 3.42], [-13.542, 15.477, 3.42], [1.935, 3.869, 3.42], [-9.673, 11.608, 3.42], [-9.673, 15.477, 3.42], [-5.804, 7.738, 3.42], [-5.804, 11.608, 3.42], [0.0, 0.0, 4.788], [0.0, 3.869, 4.788], [-11.608, 11.608, 4.788], [-11.608, 15.477, 4.788], [-7.738, 7.738, 4.788], [-7.738, 11.608, 4.788], [-3.869, 3.869, 4.788], [-3.869, 7.738, 4.788], [0.07, 1.968, 6.145], [0.028, 5.826, 6.14], [-11.668, 13.532, 6.155], [-11.638, 17.419, 6.138], [-7.768, 9.649, 6.166], [-7.782, 13.513, 6.145], [-3.802, 5.809, 6.19], [-3.862, 9.648, 6.172], [-1.877, 2.092, 7.433], [-9.728, 13.509, 7.506], [-5.861, 13.41, 7.52], [-5.828, 9.529, 7.536], [-9.756, 17.366, 7.531], [1.971, 2.018, 7.578], [-1.895, 9.663, 7.543], [-1.835, 5.883, 7.592], [-9.879, 11.526, 8.8], [2.043, 4.122, 8.84], [-5.78, 11.436, 8.896], [-13.554, 15.466, 8.854], [-9.837, 15.413, 8.927], [-1.803, 3.915, 8.961], [-5.791, 7.639, 8.992], [-1.769, 7.8, 8.996], [-7.857, 11.359, 9.971], [-11.763, 14.768, 10.278], [-3.665, 4.608, 10.256], [-7.901, 15.576, 10.315], [0.143, 4.113, 10.294], [0.081, 0.174, 10.339], [-3.76, 7.559, 10.336], [-3.849, 11.006, 10.432], [-8.347, 9.362, 11.269], [-8.332, 13.287, 11.307], [1.659, 2.491, 11.204], [-0.874, 5.382, 12.236], [-11.137, 15.745, 12.478], [-5.796, 6.587, 12.465], [-0.877, 1.381, 12.54], [-5.811, 10.668, 12.589], [-1.454, 7.898, 12.484], [-10.869, 11.837, 12.631], [-3.373, 5.955, 12.563], [-13.773, 16.16, 12.717], [-11.867, 18.145, 12.703], [-8.306, 11.272, 12.794], [-6.381, 13.199, 12.781], [-12.646, 13.467, 12.698], [-2.559, 3.105, 12.782], [-4.09, 9.006, 12.77], [-7.384, 8.266, 13.263], [0.754, 3.685, 13.159], [-9.516, 14.048, 13.326], [-2.915, 7.521, 14.712], [-3.738, 4.389, 14.704], [-14.07, 14.609, 14.788], [-1.0, 5.596, 14.755], [-13.326, 17.74, 14.844], [-5.63, 6.31, 14.889], [-11.446, 15.83, 14.912], [-0.528, 1.095, 14.878], [-7.956, 12.704, 14.949], [-8.776, 9.703, 14.938], [-6.054, 10.794, 14.973], [-10.736, 11.537, 14.982], [0.866, 3.663, 16.495], [-9.348, 14.057, 16.566], [-4.286, 8.796, 16.458], [-2.374, 3.05, 16.419], [-12.652, 13.364, 16.492], [-7.462, 8.258, 16.548], [-13.643, 16.209, 16.98], [-8.399, 11.141, 17.117], [-3.332, 5.949, 16.908], [-11.734, 18.177, 16.983], [-6.46, 13.076, 17.095], [-1.387, 7.879, 16.92], [-0.72, 1.391, 17.426], [-10.948, 11.763, 17.496], [-5.855, 6.529, 17.442], [-0.796, 5.338, 17.357], [-11.075, 15.676, 17.449], [-5.858, 10.508, 17.497], [1.77, 2.733, 18.828], [-8.463, 13.107, 18.881], [-3.326, 7.892, 18.812], [-3.299, 3.969, 18.79], [-13.613, 14.285, 18.833], [-8.385, 9.121, 18.903], [1.178, 5.294, 19.237], [-9.064, 15.647, 19.257], [-3.922, 10.426, 19.305], [-0.766, 3.381, 19.237], [-11.033, 13.759, 19.264], [-5.854, 8.479, 19.275], [0.15, 0.456, 19.746], [-10.064, 10.805, 19.793], [-4.929, 5.655, 19.77], [-1.678, 6.198, 19.723], [-12.046, 16.544, 19.765], [-6.807, 11.401, 19.809], [-0.297, 4.883, 21.435], [-10.558, 15.288, 21.41], [-5.466, 9.945, 21.453], [-1.181, 1.866, 21.434], [-11.394, 12.276, 21.398], [-6.322, 6.978, 21.472], [1.584, 3.005, 21.419], [-8.636, 13.433, 21.404], [-3.606, 8.054, 21.424], [-3.026, 3.795, 21.414], [-13.264, 14.165, 21.423], [-8.253, 8.801, 21.457]]}}], "notes_on_the_results": {"notes": ["in cells 1 and 2 the two interfaces together are rich in the semiconductor's anions, as the search could choose among a face's endings and add atoms; a real contact with fewer to draw on could have another barrier", "in 1 of its 2 cells the two crystals have mixed, so the interface isn't abrupt: the barrier there is that of the mixed layer found, and not of the contact's own crystal and face, and the interface energy includes the heat of that reaction, as far as this thin cell and short search let it go", "the search could add or remove atoms at the chemical potentials given, as if from a reservoir, and the interface energy includes what that gained; had the two crystals been their only source, with pure elements left over, the same cells would give 1.76 J/m², or less if those elements reacted in turn"]}, "run_times": ["structure search with the learned potential PET-MAD, 4 runs (157 to 269 atoms): 933 to 1,790 s each on 16 vCPUs (AMD EPYC, Intel Xeon).", "r²SCAN relaxation in our DFT code, 2 runs (263 to 264 atoms): 322 to 581 s each on 60 vCPUs (Intel Xeon).", "r²SCAN single point in our DFT code (264 atoms): 557 s on 60 vCPUs (AMD EPYC).", "r²SCAN single point in our DFT code (263 atoms): 194 s on 60 vCPUs (Intel Xeon)."]}